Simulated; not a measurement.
{"formula": "PtP2S6", "space_group": "R3", "property": "lattice thermal conductivity", "of": {"temperature_K": 300}, "method": {"name": "the phonons' Boltzmann equation with three-phonon, four-phonon and isotope scattering, and wave-like tunnelling between branches, on forces from r²SCAN+rVV10", "program": "The DFT code, phono3py 4.13 and FourPhonon 1.3, with our own scripts for the force constants", "known_error": "In our test of r²SCAN+rVV10 near 300 K on 14 crystals of layers or chains, and none of molecules, it was typically a factor of 1.4 from the measured value, and mostly too high."}, "notes": ["The conductivity is a mean over directions, for the perfect lattice as it is at 0 K, whether or not that survives to this temperature.", "The force constants were fitted to the forces in 158 randomly displaced supercells, with Born charges found by perturbation theory with r²SCAN.", "Across weak bonds the value is the least sure: in three layered crystals, other random supercells moved it by 11 to 24%, and the ratio of the best direction to the worst by up to 37%.", "The strongest bonds set the cubic forces' share, which says little of a loosely held atom.", "The carriers' medians are weighted by the heat that each mode carries, and that of the free path needn't be the product of the other two. These medians follow whichever modes still carry the heat, so more scattering can raise them.", "The carriers' speed along a direction is only its part that way, and the figures that name no direction are of the mean.", "Branches are counted from the lowest at each wavevector.", "The phonons' mesh has 1,089 wavevectors, and a listed mode's share of the heat is that of all its equivalent wavevectors together. The modes nearest Γ also stand for the longer waves that the mesh misses, so their shares, and those of the lowest frequencies, depend on the mesh.", "The grains' walls are taken to scatter every phonon. The values by axis within one grain include tunnelling.", "The crystal is taken as perfectly ordered, and any mixing of its elements on one kind of site, as in a solid solution, would usually lower the conductivity, and greatly if their masses differ widely.", "An element's sites are numbered in the order in which the structure lists them.", "Wavevectors q are in the reciprocal axes of the conventional cell.", "The values leave out spin–orbit coupling.", "The remaining notes are on the crystal's structure and ground state.", "The gap in r²SCAN+rVV10 is typically 20 to 30% too narrow, by our tests."], "structure": {"cell": {"a": 5.783, "c": 19.285}, "sites": [["Pt", "3a", 0, 0, 0], ["P", "3a", 0, 0, 0.2767], ["P", "3a", 0, 0, 0.3889], ["S", "9b", 0, 0.3185, 0.0812], ["S", "9b", -0.0016, 0.6808, 0.9187]], "relaxed_in": "r²SCAN+rVV10", "starting_structure": "a guess, made by putting other elements into another crystal's structure, and relaxing or resizing it with learned potentials"}, "values": {"conductivity_W_per_m_K": 11, "conductivity_by_axis_W_per_m_K": {"a": 15, "b": 15, "c": 2.2}, "isotopically_pure_conductivity_W_per_m_K": 11, "conductivity_in_100_nm_grains_W_per_m_K": 4.9, "conductivity_by_axis_within_one_100_nm_grain_W_per_m_K": {"a": 6.9, "b": 6.9, "c": 1.0}, "frequency_below_which_heat_is_carried_in_100_nm_grains_cm-1": {"50%": 57, "90%": 107}, "percent_of_heat_by_the_lowest_three_branches_in_100_nm_grains": 90, "lattice_thermal_diffusivity_mm2_per_s": 6.5, "isochoric_heat_capacity_MJ_per_m3_K": 1.68, "heat_carriers": {"median_free_path_nm": 130, "median_speed_km_per_s": 3.1, "median_lifetime_ps": 35, "percent_of_heat_capacity_that_carries_half_the_heat": 1.0}, "heat_carriers_along_the_best_direction": {"median_speed_km_per_s": 2.7, "median_lifetime_ps": 35, "percent_of_heat_capacity_that_carries_half_the_heat": 0.6}, "heat_carriers_along_the_worst_direction": {"median_speed_km_per_s": 1.8, "median_lifetime_ps": 48, "percent_of_heat_capacity_that_carries_half_the_heat": 0.14}, "frequency_below_which_heat_is_carried_cm-1": {"50%": 50, "90%": 87}, "percent_of_heat_by_frequency_cm-1": {"0 to 40": 43, "40 to 60": 23, "60 to 80": 22, "80 to 100": 5, "100 to 120": 3, "over 120": 3}, "percent_of_heat_by_branch": {"1": 21, "2": 28, "3": 46, "4": 2, "5": 1, "6": 0, "7 to 27": 2}, "modes_that_carry_the_most_heat": [{"branch": 3, "at": "q = (1/11, 0, 0)", "equivalent_wavevectors": 6, "frequency_cm-1": 33, "speed_km_per_s": 5.3, "lifetime_ps": 92, "percent_of_heat": 5.6}, {"branch": 3, "at": "q = (0, 1/11, 1/3)", "equivalent_wavevectors": 6, "frequency_cm-1": 34, "speed_km_per_s": 5.1, "lifetime_ps": 74, "percent_of_heat": 3.7}, {"branch": 3, "at": "q = (1/11, 0, 1/3)", "equivalent_wavevectors": 6, "frequency_cm-1": 34, "speed_km_per_s": 5.1, "lifetime_ps": 74, "percent_of_heat": 3.7}, {"branch": 2, "at": "q = (1/11, 0, 0)", "equivalent_wavevectors": 6, "frequency_cm-1": 20, "speed_km_per_s": 3.3, "lifetime_ps": 120, "percent_of_heat": 2.9}, {"branch": 2, "at": "q = (1/11, 0, 1/3)", "equivalent_wavevectors": 6, "frequency_cm-1": 21, "speed_km_per_s": 3.1, "lifetime_ps": 83, "percent_of_heat": 1.6}, {"branch": 3, "at": "q = (2/11, 0, 0)", "equivalent_wavevectors": 6, "frequency_cm-1": 63, "speed_km_per_s": 4.5, "lifetime_ps": 48, "percent_of_heat": 1.5}, {"branch": 2, "at": "q = (0, 1/11, 1/3)", "equivalent_wavevectors": 6, "frequency_cm-1": 21, "speed_km_per_s": 3.1, "lifetime_ps": 82, "percent_of_heat": 1.5}, {"branch": 3, "at": "q = (1/11, 1/11, 0)", "equivalent_wavevectors": 6, "frequency_cm-1": 55, "speed_km_per_s": 4.7, "lifetime_ps": 41, "percent_of_heat": 1.5}], "heat_capacity_weighted_anharmonic_linewidth_percent_of_frequency": 0.64, "cubic_forces_at_classical_thermal_displacements_percent_of_harmonic": 15, "four_phonon_percent_of_heat_carrying_phonons_scattering": 5, "tunnelling_percent_of_conductivity": 0}, "ground_state": {"method": "r²SCAN+rVV10", "program": "dft", "energy_above_hull_meV_per_atom": 8, "magnetic_order": "none"}, "notes_on_the_results": {"notes": ["The conductivity would be 5% higher without four-phonon scattering, and 8% lower in the relaxation-time approximation.", "Our own correction for the longest sound waves, which phono3py's mesh samples poorly, gives 10% of the conductivity.", "By the fitted force constants, the lowest optical mode at Γ is 112 cm⁻¹, with 94% of its kinetic energy on S (47% on S2 and 47% on S1); and the lowest mode of the waves that double the cell, at q = (0, 0, 3/2), is 22 cm⁻¹, moving the atoms mostly perpendicular to c, with 45% of its kinetic energy on Pt, 42% on S (21% on S1 and 20% on S2) and 14% on P. Under 40 cm⁻¹ the fit can be off by tens of cm⁻¹, and can hide a weak instability. A mode can be low because its atoms are heavy, so these shares needn't show which atom is held most loosely.", "A separate calculation of its harmonic spectrum, by frozen waves, found no imaginary mode at its own wavevectors.", "The remaining notes are on the crystal's structure and ground state.", "An estimate puts this formula's other structure higher. It rests on a stored DFT result in the DFT code's r²SCAN, shifted by a fit to the scale of the DFT code's r²SCAN+rVV10. Only the shift depends on a structure that a learned potential relaxed."]}, "run_times": {"this_property": ["Drawing of randomly displaced supercells: 2 s on 4 vCPUs (AMD EPYC).", "r²SCAN+rVV10 single point, 130 runs: from 5 s (45 atoms, 9 k-points) to 21 s (45 atoms, 3×3×3 k-mesh) on 16 vCPUs, summing to 22 min.", "r²SCAN+rVV10 single point, 32 runs (27 atoms): from 11 s to 25 s (both of those: 12 k-points) on 4 vCPUs, summing to 11 min.", "r²SCAN DFPT permittivity and Born charges with their ground state (9 atoms, 98 k-points, further k-points of its own for the field's response): 29 s on 16 vCPUs (Intel Xeon).", "phono3py and FourPhonon, phonon Boltzmann transport with three-phonon scattering and randomly sampled four-phonon processes, after a fit of force constants to given forces (9 atoms, 1,089 three-phonon q-points): 3.0 min on 16 vCPUs (AMD EPYC).", "Together these used 7.4 vCPU-hours."]}}